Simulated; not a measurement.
{"series": "Crystals of M(C5H5)2(CH6B)Cl (C5H5 is c1cc[cH-]c1; CH6B is [BH3-]C)", "what_changes": "the metal M, or the crystal's form", "about": "These values are gathered from the members' own records, and the series may have further members that aren't given here. A pair of members is compared in the methods that have both. The methods disagree on it if two put it in opposite orders, each by more than any stated margin, and it's otherwise too close to tell if one is within that margin. Signs are counted likewise. A percentage is null where the mean size is within the margin. Agreement between methods doesn't show that they're right.", "quantities": [{"quantity": "the static energy of sublimation, in kJ/mol", "methods_and_checks": ["Plane-wave PAW DFT in VASP 6.6.1, at 520 eV, without spin–orbit coupling. rev-vdW-DF2 relaxed the crystal, with its cell and in its starting symmetry unless a mode at Γ proved clearly unstable, and the free molecule. r²SCAN-D4, r²SCAN+rVV10 and, in all but the dearest crystals, PBE0-D4 are single points on those structures. The compound is taken to stay this crystal and to evaporate whole: melting, other crystal forms, the loss of a ligand and decomposition weren't calculated, so a value doesn't show that it can be sublimed. In a check against measurements, rev-vdW-DF2 met our marks for enthalpies and temperatures, but missed our mark for changes between like compounds. They're mostly halides, carbonyls, cyclopentadienyls and β-diketonates, with no amide or alkoxide. Some vibrations, single points and gases' shapes were redone after its first scores. On 69 measured crystals the enthalpy's mean error was 13% in rev-vdW-DF2, 13% in r²SCAN-D4, 19% in r²SCAN+rVV10 and 11% in PBE0-D4, with biases of +8%, +3%, +17% and +3%. Part of that is the measurements', as two of one compound differ by 13% on average, in the 39 that have several. In rev-vdW-DF2 the change between 92 like pairs was off by 14 kJ/mol (81% of its mean size), with the right sign in 40 of the 53 changes of 10 kJ/mol or more. On 29, the kelvins at which a measured pressure is reached were off by 8%, 12%, 8% and 12%, in that order of methods, and the pressures by a mean 1.0, 1.6, 1.0 and 1.7 powers of ten. For the 16 metal-organics, hypothetical packings included, log10 of the calculated pressure over the measured one averaged +1.2, +1.9, +0.1 and +2.4, and 9 M(acac)3's entropies of sublimation were 12 to 20% too high, which r²SCAN+rVV10's high enthalpies offset. Hypothetical packings were off by 24% in 25 enthalpies and 15% in 6 temperatures, in rev-vdW-DF2. The worst temperature, ZrBr4's, was off by -44%."], "members": [{"member": "Zr(C5H5)2(CH6B)Cl in P2_1/c, COD 4313242", "rev-vdW-DF2": 119.4, "r²SCAN-D4": 101.7, "r²SCAN+rVV10": 119.3, "PBE0-D4": 102.4}, {"member": "Hf(C5H5)2(CH6B)Cl in P2_1/c, hypothetical, packed as its analogue in COD 4313242", "rev-vdW-DF2": 118.6, "r²SCAN-D4": 100.3, "r²SCAN+rVV10": 118.2, "PBE0-D4": 101.5}], "agreement": {"margin": 2.0, "all methods": {"on_each_member's_sign": {"agree": 2, "disagree": 0}, "on_each_pair's_order": {"agree": 0, "disagree": 0, "too_close_to_tell": 1}}, "r²SCAN-D4 against rev-vdW-DF2": {"on_each_member's_sign": {"agree": 2, "disagree": 0}, "on_each_pair's_order": {"agree": 0, "disagree": 0, "too_close_to_tell": 1}, "mean_difference": -18.0, "mean_absolute_difference_as_percent_of_the_mean_size": 15.1, "mean_absolute_difference_in_changes_between_members_as_percent_of_their_mean_size": null}, "r²SCAN+rVV10 against rev-vdW-DF2": {"on_each_member's_sign": {"agree": 2, "disagree": 0}, "on_each_pair's_order": {"agree": 0, "disagree": 0, "too_close_to_tell": 1}, "mean_difference": -0.25, "mean_absolute_difference_as_percent_of_the_mean_size": 0.2, "mean_absolute_difference_in_changes_between_members_as_percent_of_their_mean_size": null}, "PBE0-D4 against rev-vdW-DF2": {"on_each_member's_sign": {"agree": 2, "disagree": 0}, "on_each_pair's_order": {"agree": 0, "disagree": 0, "too_close_to_tell": 1}, "mean_difference": -17.0, "mean_absolute_difference_as_percent_of_the_mean_size": 14.3, "mean_absolute_difference_in_changes_between_members_as_percent_of_their_mean_size": null}}}]}